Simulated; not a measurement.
{"reaction": "Si(CF3)(NMe2)3 → Si(CF3)(NMe2)2 + NMe2", "what": "Loss of NMe2 from tris(dimethylamino)(trifluoromethyl)silane as a radical, in the gas", "ligands": {"CF3": "trifluoromethyl", "NMe2": "dimethylamido"}, "about": "Each species is calculated as one uncharged molecule in vacuum, in its lowest form found, whatever its form in a real solid, liquid or vapour. Molecules are chosen to fill series, and some have never been made.", "series": ["Loss of NMe2 from M(CF3)(NMe2)3 as a radical, in the gas", "Loss of X from Si(CF3)X3 as a radical, in the gas", "Loss of NMe2 from Si(NMe2)3Z as a radical, in the gas"], "method": {"program": "The DFT code, in Gaussian basis sets, with all electrons and scalar relativity (X2C).", "structures": "Shapes, conformers and spins were searched with the learned potential OrbMol-v2. The lowest few of each spin were then relaxed in PBE0-D3(BJ), which also gave the harmonic vibrations. That used x2c-TZVPPall on C and H, and the energies' basis on other atoms.", "energies": "Single points on those structures, each with a search for lower electronic states, in x2c-TZVPPall (quadruple zeta from K on) with added diffuse functions, and with no counterpoise correction. Open shells are unrestricted, and so is a singlet where that lowers it. Each species has the spin that is lowest in ωB97M-V, which is the main method. ωB97M(2) is a double hybrid.", "CCSD(T)": "On restricted Hartree–Fock orbitals, in x2c-TZVPPall, plus MP2's change on going to x2c-QZVPPall with added diffuse functions. Hf to Hg instead have cc-pwCVTZ-PP and cc-pwCVQZ-PP, with core potentials. The valence is correlated, with any shells just under it, and the rest is frozen. It isn't extrapolated to a complete basis.", "thermal_terms": "An ideal gas at 1 bar, of rigid rotors with PBE0-D3(BJ)'s unscaled harmonic vibrations. The entropy of modes under about 100 cm⁻¹ is damped by Grimme's formula. Only one conformer counts, so entropies and free energies of floppy molecules are rough. All the methods share these terms, and the spin–orbit shift.", "charges_and_bond_orders": "Intrinsic charges and spin populations come from the DFT code's own form of intrinsic atomic orbitals, and bond orders are Wiberg–Mayer indices in similar orbitals.", "spin_orbit_coupling": "Only degenerate radicals' first-order lowering is counted, from their PBE0 orbitals, or for a free atom from the DFT code's built-in PBE atom."}, "check_against_measurements": "This reaction counts as unchecked, as the check had too few cases like it. On 36 measured main-group bond enthalpies (nearly all to H, halogens or alkyls, and none of them to Ga or In), ωB97M-V is off by a mean of 10 kJ/mol (3.1%), and passes the marks that were set beforehand.", "check_of_the_search": "Of 139 random reactions that were searched again, with 2.5 times the effort and other random starts, 0 of 263 species and 2 of 32 saddles came out over 4 kJ/mol lower. The largest fall in a barrier was 41 kJ/mol (13%). The reaction enthalpies moved by a mean of 0.1 kJ/mol (0.04%). That leaves out 1 whose repeat hadn't ended.", "products_less_reactants": {"enthalpy_at_298_K_kJ_per_mol": {"ωB97M-V": 420.1, "PBE0-D3(BJ)": 389.1, "r²SCAN-D4": 372.5, "ωB97M(2)": 419.7, "CCSD(T)": 416.7}, "agreement": "The 5 values agree on its sign. They span 48 kJ/mol, or 11% of ωB97M-V's.", "its_parts_kJ_per_mol": {"ωB97M-V electronic energy": 434.4, "spin–orbit shift": 0.0, "PBE0-D3(BJ) zero-point energy": -16.3, "heating to 298 K": 1.9}, "PBE0-D3(BJ)_entropy_at_298_K_J_per_mol_K": 196, "ωB97M-V_Gibbs_energy_at_1_bar_kJ_per_mol": {"298 K": 362, "500 K": 321, "700 K": 281}, "D3(BJ)_dispersion's_part_of_PBE0's_value_kJ_per_mol": 22.4}, "the_broken_bond_in_PBE0-D3(BJ)": {"ligand": "NMe2", "distances_Å": {"Si–N": 1.702}, "bond_order": 0.85, "relaxed_force_constant_N_per_m": 456, "ligand's_intrinsic_charge_e": -0.34, "ligand's_Bader_charge_e": -0.77, "electronic_energy_to_part_the_unrelaxed_fragments_kJ_per_mol": 411, "their_relaxation_afterwards_kJ_per_mol": {"the rest": -7, "the ligand": -2}}, "ceilings_on_the_rate": {"method": "A rough ceiling, as no path was searched: the equilibrium constant, times the rate at which the two products would rejoin if every collision of hard spheres 5 Å across did so, and at most kT/h. A barrier to rejoining, a change of spin or the need to line up makes the real rate lower, perhaps by powers of ten. It's the forward rate alone, in the high-pressure limit, so a small molecule at a reactor's pressure can be far slower, and a surface far faster. The rates aren't checked against measurements, and an error of 10 kJ/mol changes one 8-fold at 300 °C. The methods share their entropies, whose error can be tenfold too, and isn't in the spread.", "200 °C": {"log10_of_the_rate_per_s": {"ωB97M-V": -26.2, "PBE0-D3(BJ)": -22.8, "r²SCAN-D4": -21.0, "ωB97M(2)": -26.2, "CCSD(T)": -25.9}, "spread_across_methods_in_powers_of_ten": 5.3, "in_ωB97M-V": {"set_by": "the products' parting", "ΔH_kJ_per_mol": 419, "log10_of_the_prefactor_of_exp(−ΔH/RT)_per_s": 20.0}}, "300 °C": {"log10_of_the_rate_per_s": {"ωB97M-V": -18.1, "PBE0-D3(BJ)": -15.3, "r²SCAN-D4": -13.8, "ωB97M(2)": -18.1, "CCSD(T)": -17.8}, "spread_across_methods_in_powers_of_ten": 4.3, "in_ωB97M-V": {"set_by": "the products' parting", "ΔH_kJ_per_mol": 418, "log10_of_the_prefactor_of_exp(−ΔH/RT)_per_s": 20.0}}, "400 °C": {"log10_of_the_rate_per_s": {"ωB97M-V": -12.5, "PBE0-D3(BJ)": -10.1, "r²SCAN-D4": -8.8, "ωB97M(2)": -12.5, "CCSD(T)": -12.2}, "spread_across_methods_in_powers_of_ten": 3.7, "in_ωB97M-V": {"set_by": "the products' parting", "ΔH_kJ_per_mol": 417, "log10_of_the_prefactor_of_exp(−ΔH/RT)_per_s": 19.9}}}, "species": [{"species": "Si(CF3)(NMe2)3", "name": "tris(dimethylamino)(trifluoromethyl)silane", "formula": "C7H18F3N3Si", "spin": "singlet", "starts_relaxed": {"by the learned potential": 32, "by DFT, until clearly higher": 1}, "in_PBE0-D3(BJ)": {"bonds_to_the_centre": [{"ligand": "CF3", "count": 1, "distances_Å": {"Si–C": 1.959}, "bond_order": 0.7, "relaxed_force_constant_N_per_m": 231, "ligand's_intrinsic_charge_e": -0.37}, {"ligand": "NMe2", "count": 3, "distances_Å": {"Si–N": 1.702}, "bond_order": 0.85, "relaxed_force_constant_N_per_m": 456, "ligand's_intrinsic_charge_e": -0.34}], "angles_degrees": {"C–Si–N": [106, 107], "N–Si–N": [112, 113]}, "centre's_charge_e": {"intrinsic": 1.38, "Bader": 3.09}, "dipole_moment_D": 3.16, "highest_filled_level_eV": -6.42, "orbital_gap_eV": 6.09, "zero_point_energy_kJ_per_mol": 691.9, "entropy_at_298_K_J_per_mol_K": 584, "strongest_harmonic_infrared_bands_[cm⁻¹,km/mol]": [[1031, 365], [1092, 457], [1345, 234], [2992, 490], [3028, 231]], "atoms_Å": "Si 0.000 0.000 0.000; F -2.656 0.669 -0.491; C -1.600 1.106 0.233; F -1.404 2.393 -0.140; F -2.027 1.155 1.516; C 0.072 0.755 -2.649; N 0.141 -0.302 -1.669; C 0.323 -1.613 -2.237; H 0.986 0.795 -3.256; H -0.775 0.614 -3.331; H -0.048 1.726 -2.167; H 1.258 -1.674 -2.810; H 0.361 -2.364 -1.449; H -0.499 -1.871 -2.917; C 2.524 1.157 -0.129; N 1.310 0.904 0.603; C 1.276 1.515 1.909; H 3.401 0.776 0.411; H 2.677 2.231 -0.291; H 2.489 0.667 -1.101; H 0.346 1.276 2.427; H 1.350 2.608 1.843; H 2.106 1.162 2.535; C -1.482 -2.184 0.793; N -0.262 -1.420 0.900; C 0.704 -1.989 1.804; H -1.993 -2.255 1.761; H -1.283 -3.206 0.445; H -2.171 -1.721 0.087; H 1.598 -1.366 1.843; H 0.298 -2.071 2.820; H 1.006 -2.996 1.487"}}, {"species": "Si(CF3)(NMe2)2", "name": "bis(dimethylamido)(trifluoromethyl)silicon", "formula": "C5H12F3N2Si", "spin": "doublet", "⟨S²⟩_in_ωB97M-V": 0.753, "starts_relaxed": {"by the learned potential": 32, "by DFT, until clearly higher": 3}, "in_PBE0-D3(BJ)": {"bonds_to_the_centre": [{"ligand": "CF3", "count": 1, "distances_Å": {"Si–C": 1.966}, "bond_order": 0.76, "relaxed_force_constant_N_per_m": 206, "ligand's_intrinsic_charge_e": -0.33}, {"ligand": "NMe2", "count": 2, "distances_Å": {"Si–N": 1.708}, "bond_order": 0.92, "relaxed_force_constant_N_per_m": 439, "ligand's_intrinsic_charge_e": -0.32}], "angles_degrees": {"C–Si–N": [106, 110], "N–Si–N": [109]}, "centre's_charge_e": {"intrinsic": 0.91, "Bader": 2.23}, "centre's_intrinsic_spin_population": 0.7, "dipole_moment_D": 3.33, "highest_filled_level_eV": -5.5, "orbital_gap_eV": 3.42, "zero_point_energy_kJ_per_mol": 472.9, "entropy_at_298_K_J_per_mol_K": 501, "strongest_harmonic_infrared_bands_[cm⁻¹,km/mol]": [[1023, 247], [1095, 214], [1111, 235], [1185, 185], [2999, 236]], "atoms_Å": "Si 0.000 0.000 0.000; F 0.568 2.735 -0.135; C 1.019 1.614 0.471; F 1.055 1.888 1.792; F 2.300 1.461 0.080; C 1.268 -1.329 -2.058; N 0.255 -0.386 -1.644; C -0.346 0.339 -2.740; H 0.849 -2.084 -2.733; H 1.683 -1.845 -1.190; H 2.093 -0.830 -2.581; H 0.407 0.906 -3.301; H -0.841 -0.345 -3.440; H -1.090 1.044 -2.368; C -2.142 1.316 1.236; N -1.650 0.410 0.225; C -2.692 -0.406 -0.356; H -2.860 2.018 0.797; H -2.654 0.776 2.042; H -1.335 1.896 1.677; H -2.272 -1.099 -1.085; H -3.429 0.223 -0.868; H -3.221 -0.987 0.409"}}, {"species": "NMe2", "name": "dimethylaminyl radical", "formula": "C2H6N", "smiles": "C[N]C", "spin": "doublet", "⟨S²⟩_in_ωB97M-V": 0.754}], "run_times": ["search over shapes, conformers and spins, with the learned potential OrbMol-v2, 3 runs (9 to 32 atoms): 11 to 171 s each on 4 vCPUs (AMD EPYC).", "PBE0-D3(BJ) relaxations and vibrations, in the DFT code (32 atoms): 192 s on 16 vCPUs (AMD EPYC).", "single points in four functionals, with PBE0's charges and bond orders, in the DFT code (32 atoms): 178 s on 16 vCPUs (AMD EPYC).", "PBE0-D3(BJ) relaxations and vibrations, in the DFT code (23 atoms): 363 s on 8 vCPUs (AMD EPYC).", "single points in four functionals, with PBE0's charges and bond orders, in the DFT code (23 atoms): 126 s on 8 vCPUs (AMD EPYC).", "PBE0-D3(BJ) relaxations and vibrations, in the DFT code (9 atoms): 16 s on 4 vCPUs (AMD EPYC).", "single points in four functionals, with PBE0's charges and bond orders, in the DFT code (9 atoms): 31 s on 4 vCPUs (AMD EPYC).", "CCSD(T) in a triple-zeta basis, and MP2 in a quadruple-zeta one, in the DFT code, 2 runs (23 to 32 atoms): 59 to 67 s each on one H200.", "CCSD(T) in a triple-zeta basis, and MP2 in a quadruple-zeta one, in the DFT code (9 atoms): 28 s on 8 vCPUs (AMD EPYC).", "PBE0-D3(BJ) single points of the two unrelaxed fragments, in the DFT code (23 atoms): 15 s on 8 vCPUs (AMD EPYC)."]}